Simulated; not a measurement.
{"formula": "CuUI6", "space_group": "C2", "property": "Bader charges", "method": {"name": "r²SCAN+U+rVV10 (U = 3 eV on Cu), with Bader's analysis of the density", "program": "our DFT code", "known_error": "In our tests on over 100 crystals, our DFT code's and VASP's mean charges of an element differed by 0.01 e in the median, and by about 0.3 e at most, in perchlorates, where our DFT code's match a calculation with all the electrons."}, "notes": ["A Bader charge is not an oxidation state: in a salt it's usually smaller, and in an alloy it also counts how the atoms share the space.", "Our own script averages the atoms' charges, and gives any maximum of the density on a bond between two like atoms of a non-metal or metalloid to those atoms.", "The values leave out spin–orbit coupling.", "The remaining notes are on the crystal's structure and ground state.", "A partly filled 5f shell has several states in r²SCAN, and a calculation can end in one that is up to 0.1 eV per atom above the lowest, with another gap and another ranking of the magnetic orders.", "The ground state's moments on uranium are the spins alone, without the orbital moments that spin–orbit coupling brings. The real moments on uranium, and their order, may be quite different, or they may vanish.", "r²SCAN puts the filled 5f levels of uranium too high and the empty ones too low, so the real gap may be much wider than r²SCAN's, as it was by 1.5 to 2 eV in our tests of three dioxides.", "r²SCAN+U+rVV10 can choose the wrong magnetic order, or give one to a crystal that really has none."], "values": {"mean_charges_e": {"Cu": 0.38, "U": 1.96, "I": -0.39}, "mean_basin_volumes_Å3": {"Cu": 15.7, "U": 20.4, "I": 46.0}}, "structure": {"cell": {"a": 7.176, "b": 12.891, "c": 6.846, "beta": 99.38}, "sites": [["Cu", "2a", 0, 0, 0], ["U", "2b", 0, 0.0812, 0.5], ["I", "4c", 0.1976, 0.9139, 0.7542], ["I", "4c", 0.2062, 0.2413, 0.739], ["I", "4c", 0.2106, 0.5822, 0.756]], "relaxed_in": "r²SCAN+U+rVV10 (U = 3 eV on Cu)", "starting_structure": "a calculated one, made by putting other elements into a structure from the Materials Project or the Crystallography Open Database and relaxing it with the learned potential PET-OMat"}, "ground_state": {"method": "r²SCAN+U+rVV10", "program": "our DFT code", "energy_above_hull_meV_per_atom": 0, "magnetic_order": "antiferromagnetic"}, "run_times": {"this_property": ["Our DFT code, r²SCAN+U+rVV10 single point with Bader charges (16 atoms, 64 k-points, spin-polarised): 3.5 min on 16 vCPUs (Intel Xeon)."]}}